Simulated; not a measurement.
{"formula": "Ag4In5Ga2", "space_group": "P-1", "property": "relaxed structure and formation energy", "method": {"name": "r²SCAN", "program": "dft", "known_error": "On alloys and other crystals with few anions or none in our tests, it missed measured formation enthalpies by 0.05 eV per atom and volumes by 1.5% on average. Its competing phases and elements may have used any of our builds. Put on one zero, their energies agreed within 0.13 meV per atom in nine of ten, but about one magnetic run in fifty ended in another state."}, "notes": ["The hull is built from a list of measured and predicted phases of these elements, in the same method. Most of those were relaxed by a learned potential and then loosely by DFT, which in a few left the potential's cell as it was.", "In our tests the cohesive energies of 22 transition metals missed by 0.4 eV per atom on average, and a compound carries its elements' errors in proportion.", "The states at the Fermi level are averaged over about 0.1 eV.", "A label such as Ag1 counts that element's sites, in the structure's order.", "The formation energy is relative to fcc Ag, tetragonal In and α-Ga.", "Our list of phases has no other structure of this formula, so none was compared."], "values": {"formation_energy_eV_per_atom": 0.022, "energy_above_hull_meV_per_atom": 74, "cohesive_energy_eV_per_atom": 2.63, "band_gap_eV": 0.0, "states_at_fermi_level_per_eV_per_atom": 0.34, "unenhanced_sommerfeld_coefficient_mJ_per_K2_per_mol_of_atoms": 0.81, "density_g_per_cm3": 8.2, "volume_Å3_per_atom": 21.08, "magnetic_order": "none", "dimensions_of_bonding": 3, "is_polar": false, "nearest_neighbours_Å": {"Ag–Ga": 2.72, "Ag–In": 2.96, "In–In": 2.97}, "neighbours": {"Ag1": "2 Ga at 2.72 and 2.75 Å, 5 In at 2.96 to 3.07 Å and 2 Ag at 3.03 Å", "Ag2": "3 Ga (1 at 2.85, 1 at 2.86 and 1 at 2.89 Å), 6 In at 2.97 to 3.15 Å and 2 Ag at 3.03 Å", "In1": "6 In (2 at 2.97, 2 at 3.03 and 2 at 3.54 Å) and 4 Ag (2 at 2.99 and 2 at 3.00 Å)", "In2": "5 In at 2.97 to 3.34 Å, 4 Ag at 2.98 to 3.15 Å and 1 Ga at 3.26 Å", "In3": "5 Ag at 2.96 to 3.07 Å and 6 In at 3.03 to 3.57 Å", "Ga": "5 Ag at 2.72 to 2.89 Å, 4 Ga (1 at 2.73, 1 at 2.81 and 2 at 3.03 Å) and 1 In at 3.26 Å"}, "lowest_mixture_of_other_formulas": [{"formula": "AgIn2", "space_group": "Fm-3m", "share_of_atoms": 0.6, "formation_energy_eV_per_atom": -0.066, "structure_is_by_analogy": true}, {"formula": "Ag3In", "space_group": "Pmmn", "share_of_atoms": 0.218, "formation_energy_eV_per_atom": -0.054, "structure_is_by_analogy": true}, {"formula": "Ga", "share_of_atoms": 0.182}], "energy_above_that_mixture_meV_per_atom": 74}, "structure": {"cell": {"a": 3.028, "b": 8.853, "c": 9.044, "alpha": 103.08, "beta": 90.51, "gamma": 100.42}, "sites": [["Ag", "2i", 0.3445, 0.7028, 0.8697], ["Ag", "2i", 0.3685, 0.7478, 0.4272], ["In", "1a", 0, 0, 0], ["In", "2i", -0.0021, 0.9741, 0.667], ["In", "2i", 0.1887, 0.3493, 0.8629], ["Ga", "2i", 0.2117, 0.4088, 0.384]], "relaxed_in": "r²SCAN", "before_relaxation": {"source": "a calculated one from the Alexandria database", "space_group": "P-1", "cell": {"a": 3.139, "b": 8.612, "c": 9.095, "alpha": 98.08, "beta": 93.05, "gamma": 99.97}, "sites": [["Ag", "2i", 0.3548, 0.7123, 0.8734], ["Ag", "2i", 0.3623, 0.7515, 0.4347], ["In", "1a", 0, 0, 0], ["In", "2i", 0.0287, 0.9714, 0.6697], ["In", "2i", 0.1862, 0.3534, 0.854], ["Ga", "2i", 0.2204, 0.4159, 0.3697]]}}, "notes_on_the_results": {"notes": ["DFT reaches this structure both by itself and after a learned potential has taken the relaxation's first steps. No distortion of lower symmetry was looked for, except any that an order of spins or orbitals brings, so the crystal may be unstable against one.", "The AgIn₂ in the mixture lies 19 meV per atom below a measured form, which is in space group I4/mcm (COD 1509415).", "No lower state came from starting with parallel spins."]}, "run_times": {"relaxation_and_ground_state": ["The learned potential PET-MAD, first guess at the structure, which DFT may not use (11 atoms): 11 s on 4 vCPUs (Intel Xeon).", "r²SCAN single point, 2 runs (11 atoms, 48 k-points, spin-polarised): 43 to 45 s each on 4 vCPUs (Intel Xeon).", "r²SCAN single point, 4 runs (11 atoms): from 5 s (156 k-points, light settings) to 17 s (400 k-points) on 16 vCPUs (AMD EPYC), summing to 45 s.", "r²SCAN relaxation, 4 runs (11 atoms): from 10 s (81 k-points, 6 steps) to 87 s (400 k-points, 7 steps) on 16 vCPUs, summing to 2.4 min.", "r²SCAN single point with band energies (11 atoms, 208 k-points, bands at 538 k-points): 55 s on 16 vCPUs (Intel Xeon).", "Together these used 72 vCPU-minutes."]}}